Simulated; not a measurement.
{"formula": "TiNbMn2", "space_group": "Fm-3m", "property": "orbital make-up of the electronic states", "method": {"name": "r²SCAN, with Löwdin's projections of the states", "program": "our DFT code", "known_error": "In our tests on 61 crystals, our DFT code and VASP agreed within 0.05 eV on a centre and 1 point on a share nine times in ten, but another choice of orbitals often changes a share by 10 to 60% of itself, and typically moves a centre by 0.1 eV, or by 0.3 for an early metal's d and 0.7 for a metal's p."}, "notes": ["Our DFT code projects the states on free atoms' orbitals, made orthogonal by Löwdin's method, and our own script averages over energy, so counts and shares are approximate.", "A shell's centre is the mean energy of the middle 80% of its filled states, over all its element's atoms, and its marks are the means around their 10% and 90% points. Its count includes its share of the bonds, so a formally empty shell has one too.", "Energies are from the Fermi level, and states are counted down to −12 eV, or −17 for Ti 3d and Nb 4d. A shell may have gaps between its marks, so its centre is a mean and needn't be a level. Weight in a distant band can pull a mark far out, and the centre too.", "Densities of states are of both spins, and are converged to about 5%, except beside narrow peaks and in dips. Those at the Fermi level are averaged over about 0.1 eV, so beside a steep edge they take in its tail.", "The rest of the states lies in shells that aren't named, such as most elements' outer s, or in no orbital, as between the atoms. Most metals' empty p shells aren't projected on, so their neighbours' counts and shares take in part of that weight.", "The remaining notes are on the crystal's structure and ground state.", "r²SCAN can give a metal moments that are too large, or that the real one lacks, and can choose the wrong order."], "structure": {"cell": {"a": 6.028}, "sites": [["Ti", "4a", 0, 0, 0], ["Nb", "4b", 0.5, 0.5, 0.5], ["Mn", "8c", 0.25, 0.25, 0.25]], "relaxed_in": "r²SCAN", "starting_structure": "a calculated one from the Open Quantum Materials Database"}, "values": {"filled_shells": {"Ti 3d": {"electrons_per_atom": 2.9, "centre_eV": -1.8, "lower_mark_eV": -3.5, "upper_mark_eV": -0.5}, "Nb 4d": {"electrons_per_atom": 4.4, "centre_eV": -2.44, "lower_mark_eV": -3.9, "upper_mark_eV": -0.9}, "Mn 3d": {"electrons_per_atom": 6.0, "centre_eV": -1.59, "lower_mark_eV": -3.1, "upper_mark_eV": -0.5}}, "states_at_the_fermi_level_per_eV_per_atom": 0.48, "mean_states_per_eV_per_atom_in_ranges_from_the_fermi_level": {"−1.5 to 0 eV": 1.52, "−0.3 to 0 eV": 0.78, "0 to 0.3 eV": 0.44, "0 to 1.5 eV": 0.66}, "shares_at_the_fermi_level_percent": {"Mn 3d": 55, "Ti 3d": 13, "Nb 4d": 12, "the rest": 20}, "states_at_the_fermi_level_per_eV_per_atom_of_its_element": {"Ti 3d": 0.25, "Nb 4d": 0.23, "Mn 3d": 0.53}}, "ground_state": {"method": "r²SCAN", "program": "our DFT code", "energy_above_hull_meV_per_atom": 36, "magnetic_order": "ferrimagnetic"}, "notes_on_the_results": {"notes": ["Within 1.5 eV of the Fermi level the density of states, per eV and atom and averaged over about 0.1 eV, is highest (2.19) at −1.15 eV. It stays above half of that from −2.33 to −0.38 eV, which reaches beyond those 1.5 eV. Within 1.5 eV of the Fermi level it is lowest (0.28) at +0.65 eV."]}, "run_times": {"this_property": ["Our DFT code, r²SCAN single point with density of states (4 atoms, 10×10×10 k-mesh, 19×19×19 k-mesh for the density of states, spin-polarised): 30 s on 4 vCPUs (AMD EPYC)."]}}